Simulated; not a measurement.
{"formula": "V5SiB2", "space_group": "I4/mcm", "property": "electric field gradients and quadrupole couplings", "method": {"name": "r²SCAN", "program": "dft", "known_error": "In our tests on 74 crystals, 83 quadrupole couplings of various elements lay typically 10% from the measured ones, and within 25% four times in five, though small ones can be far off."}, "notes": ["The gradients are for atoms at rest. Vzz is the tensor's principal value of largest size. A coupling is the size of eQVzz/h, for the isotope's tabulated quadrupole moment Q (Stone, IAEA, INDC(NDS)-0833, 2021). A site's number counts its element's sites in the structure's order."], "caution": "Some of these results are doubtful; see the notes after them.", "values": {"sites": {"V1": {"Vzz_1e21_V_per_m2": 3.0, "asymmetry": 0.0, "isotope": "51V", "quadrupole_coupling_size_MHz": 3.78, "highest_NQR_line_MHz": 0.809}, "V2": {"Vzz_1e21_V_per_m2": -2.66, "asymmetry": 0.41, "isotope": "51V", "quadrupole_coupling_size_MHz": 3.35, "highest_NQR_line_MHz": 0.705}, "Si": {"Vzz_1e21_V_per_m2": 1.15, "asymmetry": 0.0}, "B": {"Vzz_1e21_V_per_m2": 0.4, "asymmetry": 0.21, "Vzz_axis": "at right angles to c (towards a neighbouring B)", "isotope": "11B", "quadrupole_coupling_size_MHz": 0.388, "highest_NQR_line_MHz": 0.195}}}, "structure": {"cell": {"a": 5.754, "c": 10.697}, "sites": [["V", "4c", 0, 0, 0], ["V", "16l", 0.1696, 0.6696, 0.1372], ["Si", "4a", 0, 0, 0.25], ["B", "8h", 0.3847, 0.8847, 0]], "relaxed_in": "r²SCAN", "starting_structure": "a measured one from the Crystallography Open Database"}, "ground_state": {"method": "r²SCAN", "program": "dft", "energy_above_hull_meV_per_atom": 0, "magnetic_order": "none"}, "notes_on_the_results": {"notes": ["By Löwdin's projections, B's p orbital along the axis of Vzz holds 0.87 electrons, and the two across it 0.99 each on average. These counts move charge from anions to cations, so they compare only between sites with like neighbours, and to about 0.03 electron. In our tests an imbalance of under 0.2 electron followed the gradient poorly.", "At V1, V2 and Si, a coarser mesh of k-points may change the gradient by up to a quarter, or by 0.04 × 10²¹ V/m² where it is small."]}, "run_times": {"this_property": ["r²SCAN single point with electric field gradients (16 atoms, 1,024 k-points): 9 s on 16 vCPUs (AMD EPYC).", "r²SCAN single point with electric field gradients (16 atoms, 600 k-points): 11 s on 4 vCPUs (AMD EPYC).", "r²SCAN single point (16 atoms, 600 k-points): 27 s on 4 vCPUs (AMD EPYC).", "Together these used 4.9 vCPU-minutes."]}}